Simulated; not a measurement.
{"formula": "AgAuZn", "space_group": "Cm", "property": "orbital make-up of the electronic states", "method": {"name": "r²SCAN, with Löwdin's projections of the states", "program": "our DFT code", "known_error": "In our tests on 61 crystals, our DFT code and VASP agreed within 0.05 eV on a centre and 1 point on a share nine times in ten, but another choice of orbitals often changes a share by 10 to 60% of itself, and typically moves a centre by 0.1 eV, or by 0.3 for an early metal's d and 0.7 for a metal's p."}, "notes": ["Our DFT code projects the states on free atoms' orbitals, made orthogonal by Löwdin's method, and our own script averages over energy, so counts and shares are approximate.", "A shell's centre is the mean energy of the middle 80% of its filled states, over all its element's atoms, and its marks are the means around their 10% and 90% points. Its count includes its share of the bonds, so a formally empty shell has one too.", "In our tests against measurement (in arXiv:1505.05245 and arXiv:2007.11150), r²SCAN put the d states of Zn and Cd 1.6 to 3.2 eV too high.", "Energies are from the Fermi level, and states are counted down to −12 eV, or −17 for Zn 3d. A shell may have gaps between its marks, so its centre is a mean and needn't be a level. Weight in a distant band can pull a mark far out, and the centre too.", "Densities of states are of both spins, and are converged to about 5%, except beside narrow peaks and in dips. Those at the Fermi level are averaged over about 0.1 eV, so beside a steep edge they take in its tail.", "These states are calculated without spin–orbit coupling, which would split Au 5d."], "caution": "Some of these results are doubtful; see the notes after them.", "structure": {"cell": {"a": 8.583, "b": 4.121, "c": 5.648, "beta": 102.58}, "sites": [["Ag", "2a", 0, 0, 0], ["Ag", "2a", 0.3291, 0, 0.1779], ["Au", "2a", 0.3349, 0, 0.683], ["Au", "2a", 0.6605, 0, 0.3599], ["Zn", "2a", 0.6666, 0, 0.8493], ["Zn", "2a", 0.9958, 0, 0.5034]], "relaxed_in": "r²SCAN", "starting_structure": "a calculated one from the Alexandria database"}, "values": {"filled_shells": {"Ag 4d": {"electrons_per_atom": 9.9, "centre_eV": -5.1, "lower_mark_eV": -6.6, "upper_mark_eV": -3.6}, "Au 5d": {"electrons_per_atom": 9.8, "centre_eV": -4.87, "lower_mark_eV": -6.7, "upper_mark_eV": -3.4}, "Zn 3d": {"electrons_per_atom": 10.0, "centre_eV": -7.8, "lower_mark_eV": -8.1, "upper_mark_eV": -6.9}}, "states_at_the_fermi_level_per_eV_per_atom": 0.27, "mean_states_per_eV_per_atom_in_ranges_from_the_fermi_level": {"−1.5 to 0 eV": 0.27, "−0.3 to 0 eV": 0.28, "0 to 0.3 eV": 0.28, "0 to 1.5 eV": 0.25}, "shares_at_the_fermi_level_percent": {"Au 5d": 9, "Ag 4d": 5, "Zn 3d": 1, "the rest": 85}, "states_at_the_fermi_level_per_eV_per_atom_of_its_element": {"Ag 4d": 0.044, "Au 5d": 0.071, "Zn 3d": 0.005}}, "ground_state": {"method": "r²SCAN", "program": "our DFT code", "energy_above_hull_meV_per_atom": 47, "magnetic_order": "none"}, "notes_on_the_results": {"notes": ["Within 1.5 eV of the Fermi level the density of states, per eV and atom and averaged over about 0.1 eV, is highest (0.28) at −0.90 eV. Within 1.5 eV of the Fermi level it is lowest (0.22) at the upper end of that range.", "The rest of the states lies in shells that aren't named, such as most elements' outer s, or in no orbital, as between the atoms. At the Fermi level it is so large that the named shells are a poor description. Most metals' empty p shells aren't projected on, so their neighbours' counts and shares take in part of that weight.", "The remaining notes are on the crystal's structure and ground state.", "The crystal lies 47 meV per atom above another structure of this formula, one built by analogy with a form of CeAuZn, in space group P6_3/mmc."]}, "run_times": {"this_property": ["Our DFT code, r²SCAN single point with density of states (6 atoms, 700 k-points, 3,888-point k-mesh for the density of states): 75 s on 16 vCPUs (Intel Xeon)."]}}